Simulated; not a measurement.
{"formula": "CuGaTeSe", "space_group": "R3m", "property": "band gap", "method": {"name": "HSE06, without phonons or spin–orbit coupling, but for the values that name the coupling", "program": "dft", "known_error": "In our tests HSE06 closed several narrow gaps, of up to 0.3 eV, and an optical one of 0.75 eV. A zero can also be false where the real crystal has a lower symmetry."}, "notes": ["The calculation keeps the crystal's symmetry, so it could miss a gap that needs orbitals or charges to order, or atoms to pair.", "The remaining notes are on the crystal's structure and ground state.", "r²SCAN+rVV10 puts Cu's and Ag's filled d levels too high, so such a compound's gap is typically 0.6 to 1.1 eV too narrow, and can close."], "values": {"band_gap_eV": 0.0, "band_gap_with_spin_orbit_eV": 0.0}, "measured": ["Measured on CuGaSeTe (I-42d): band gap 1.5 eV (film, optical transmittance and reflectance).", "Measured on CuGaSeTe (I-42d): band gap 1.4 eV (film, optical transmittance and reflectance)."], "structure": {"cell": {"a": 4.142, "c": 19.893}, "sites": [["Cu", "3a", 0, 0, 0], ["Ga", "3a", 0, 0, 0.4973], ["Te", "3a", 0, 0, 0.3687], ["Se", "3a", 0, 0, 0.8782]], "relaxed_in": "r²SCAN+rVV10", "starting_structure": "a calculated one from the Alexandria database"}, "ground_state": {"method": "r²SCAN+rVV10", "program": "dft", "energy_above_hull_meV_per_atom": 114, "band_gap_eV": 0.0, "band_gap_with_spin_orbit_eV": 0.0, "magnetic_order": "none"}, "notes_on_the_results": {"notes": ["The valence and conduction bands overlap, by at least 0.30 eV.", "When HSE06 is made self-consistent with spin–orbit coupling, any gap is still under 0.05 eV.", "The remaining notes are on the crystal's structure and ground state.", "Another structure of this formula, one from the Materials Project in space group I2_12_12_1, lies 91 meV per atom below the crystal.", "Spin–orbit coupling takes the ground state's density of states at the Fermi level from 0.24 to 0.18 per eV per atom."]}, "run_times": {"this_property": ["HSE06 single point with band energies (4 atoms, 196 k-points, bands at 9 k-points): 1.8 min on 16 vCPUs (AMD EPYC).", "HSE06 single point (4 atoms, 196 k-points): 57 s on 16 vCPUs (AMD EPYC).", "HSE06+SOC single point with band energies (4 atoms, 196 k-points, bands at 2 k-points): 5.7 min on 16 vCPUs (AMD EPYC).", "Together these used 2.2 vCPU-hours."]}}